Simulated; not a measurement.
{"fragment": "CH3CH2CH2C", "formula": "C4H7", "face": "NiSi(111)", "about": "Part of a network of reactions for the thermal atomic layer deposition of NiSi on itself. The slab was cut from the crystal at rev-vdW-DF2's lattice (a = 5.156, b = 3.364, c = 5.600 Å), and is 8.2 Å thick, with its lowest 57% of atoms held and Ni and Si outermost. In rev-vdW-DF2 it had the lowest surface energy, by only 1 to 3%, of 39 endings of 9 low-index faces that aren't polar, each in its smallest cell, at chemical potentials midway between those of the film's equilibria with its two neighbouring solids. In rev-vdW-DF2's tests of this slab with Cl, CO and an adatom, a finer k-mesh than the energies' moved an energy of adsorption by up to 0.01 eV (0.8%), a wider cell (where the site was the same) by 0.009 eV (0.7%), and more held layers by 0.03 eV (2.3%), where the percentages are of those energies' mean size.", "method": "Plane-wave PAW DFT. rev-vdW-DF2 made the structures and vibrations, from starts that learned potentials proposed, and r²SCAN+rVV10, optB88-vdW and RPBE are single points on those structures. optB88-vdW is close kin to rev-vdW-DF2, so their agreement shows little, and RPBE has no dispersion, so it binds large fragments too weakly. A star marks what is adsorbed. Each fragment is alone in its cell on a clean face, where a film that grows is crowded and rough. Energies are electronic, with no zero-point energy unless they say so. The slab is Ni42Si48, with its lowest 51 atoms held, in a cell of 1.16 nm² by 27.5 Å, with a dipole correction. Its k-mesh is 2×2 shifted for structures and 3×3 shifted for energies, which are extrapolated from a Gaussian smearing of 0.2 eV. Each energy had a search for lower electronic states. rev-vdW-DF2's also tested for a magnet, and the other methods have spin only where it found one. Free molecules and solids were relaxed in rev-vdW-DF2 too, in cells and meshes of their own, and each method has one cutoff for them and the slab. Atoms count as bonded within 1.22 times the sum of their covalent radii plus 0.1 Å, and hollows of different stacking aren't told apart. Wavenumbers are with the slab held still, so by the reduced mass the stretch of a bond to one of its atoms is too low, by up to about half where that atom is much the lighter.", "search": "The learned potential PET-MAD relaxed 112 starts, which were made by docking it at random sites. It then tried 64 changes to the lowest. Another learned potential relaxed 144 more starts. DFT relaxed 5 of the proposed structures.", "known_errors": ["Against 9 binding energies of H, O and small molecules on Ru, Rh and Ir, derived from measurements, the mean absolute error was 0.33 eV (29% of the mean size) in rev-vdW-DF2, 0.49 (43%) in r²SCAN+rVV10, 0.33 (29%) in optB88-vdW and 0.29 (25%) in RPBE. In rev-vdW-DF2, all of them were too strong. RPBE's error is mostly that of NH₃ and two alkanes, which it binds too weakly or not at all. In rev-vdW-DF2, 7 differences between them of over 0.2 eV (0.61 on average) were 25% off, and 100% had the right sign. So rev-vdW-DF2 missed our pass mark (0.2 eV and 25%, with differences under 50% off and 85% right in sign). Trends between faces are barely tested. No measured case had a halogen, a precursor or a large ligand, or was on Mo or a compound.", "A random 75 early fragments were searched again, about three times as hard and from another seed. In rev-vdW-DF2 that found a state over 0.1 eV lower (3% of a mean formation energy) in 6 of them, by at most 0.8 eV. The larger ones among them had had about 50 to 65 starts on PET-MAD, where later ones have 112."], "first_starts_that_became_something_else_on_PET-MAD": {"CH3CH2CCH* + H*": 2, "CH3CH2CHCH*": 2}, "formation_energy_eV": {"reaction": "4 CH4(g) → CH3CH2CH2C* + 4.5 H2(g)", "rev-vdW-DF2": 2.65, "r²SCAN+rVV10": 2.93, "optB88-vdW": 2.64, "RPBE": 3.83, "range": "1.19 eV, 40% of their mean size (0.29 eV without RPBE)", "signs": "agree"}, "in_rev-vdW-DF2": {"bonded": "C to 3 Si", "bonds_to_the_slab_Å": {"C1–Si(s)": [1.99, 2.0, 2.0]}, "own_bonds_Å": {"C1–C2": 1.53, "C2–C5": 1.53, "C5–C8": 1.53}, "bader_charge_e": -1.6, "bader_charges_e": {"C1": -1.68, "C2": 0.06, "C5": 0.05, "C8": 0.03}, "work_function_eV": {"clean": 4.92, "with_it": 4.61}, "largest_move_of_a_slab_atom_Å": 0.23, "wavenumbers_cm-1": "48 57 82 165 188 239 243 395 425 550 722 852 872 1001 1041 1077 1077 1221 1255 1278 1322 1365 1412 1430 1448 1452 2886 2900 2919 2939 2940 3000 3013", "poses_and_their_eV_above_it_on_the_structures_mesh": [["C to 3 Si", 0.0], ["C to 1 Ni and 3 Si", 0.03], ["C to 3 Si", 0.04], ["C to 1 Ni and 3 Si", 0.05]], "structure_Å": "C1 0.00 0.00 0.54; C2 -0.12 -0.01 2.07; H3 -1.14 0.31 2.35; H4 0.56 0.75 2.49; C5 0.17 -1.37 2.70; H6 -0.52 -2.12 2.29; H7 1.19 -1.69 2.41; C8 0.06 -1.34 4.22; H9 0.76 -0.62 4.66; H10 -0.96 -1.04 4.54; H11 0.27 -2.32 4.66; Si(s) -1.02 -1.37 -0.50; Si(s) 0.20 1.79 -0.35; Si(s) 1.75 -0.46 -0.27"}, "run_times": ["a search for a fragment's poses with the learned potential PET-MAD (101 atoms): 568 s on 16 vCPUs (AMD EPYC).", "relaxations with a learned potential, and not DFT (101 atoms): 23 s on one shared H100.", "rev-vdW-DF2 relaxation of a slab, 6 runs (90 to 101 atoms): 40 to 439 s each on 16 vCPUs (AMD EPYC, Intel Xeon).", "rev-vdW-DF2 single point on a slab, with a search for lower electronic states, 3 runs (90 to 101 atoms): 25 to 385 s each on 16 vCPUs (AMD EPYC).", "r²SCAN+rVV10 single point on a slab, with a search for lower electronic states, 2 runs (90 to 101 atoms): 171 to 194 s each on 16 vCPUs (AMD EPYC).", "optB88-vdW single point on a slab, with a search for lower electronic states, 2 runs (90 to 101 atoms): 38 to 128 s each on 16 vCPUs (AMD EPYC, Intel Xeon).", "RPBE single point on a slab, with a search for lower electronic states, 2 runs (90 to 101 atoms): 40 to 50 s each on 16 vCPUs (AMD EPYC).", "rev-vdW-DF2 force constants of an adsorbate by finite differences in the DFT code, 2 runs (101 atoms): 430 to 478 s each on 16 vCPUs (AMD EPYC)."]}